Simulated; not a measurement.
{"conductor": "Mo (bcc)", "boundary": "Σ11 (110)/(-7 -7 12)[1-10] asymmetric tilt boundary", "disorientation_deg": 50.5, "series": ["The resistance of grain boundaries in Mo (bcc): the misorientation of the (113) twin, on other planes through [1-10]", "The resistance of the Σ11 (110)/(-7 -7 12)[1-10] asymmetric tilt boundary in cubic conductors"], "method": "Landauer transmission at zero bias between two semi-infinite perfect crystals, from plane-wave PAW DFT in our DFT code, in r²SCAN, PBEsol and LAK (the meta-GGA of Lebeda, Aschebrock and Kümmel), all on one structure. The junction's potential comes from a slab of 284 atoms, with about 15 Å or more of each crystal, k-points that span 38 Å or more, a Gaussian smearing of 0.1 eV and no search for lower electronic states. Each crystal's potential comes from a bulk run of its own. The plane waves fade out smoothly around 450 eV in r²SCAN, 300 eV in PBEsol and 570 eV in LAK. The conductance per area, G, is averaged over the electrons' energies at 300 K, with the atoms at rest, and is summed over 307 inequivalent k-points in r²SCAN, which the program refined. With G₁ and G₂ the perfect crystals' ballistic conductances, the specific resistance is 1/G − (1/G₁ + 1/G₂)/2, a formula that takes the arriving electrons' directions to be randomised. 1 fΩ m² is 10⁻¹⁵ Ω m². In r²SCAN, PBEsol and LAK we left out the program's second self-consistent run, at 300 K and on refined k-points.", "structure_found_by": "The clean boundary is flat, ordered and at 0 K. 2,102 trials on interatomic potentials, ranked by the learned potential PET-MAD, proposed its forms. r²SCAN relaxed the best in a periodic bicrystal, whose boundaries are about 14 Å apart, and this is the lowest that ended soundly, or the simplest that ties with it. It was then set between two perfect crystals at r²SCAN's lattice, which were held at the offset of that bicrystal's grains, and r²SCAN relaxed the 27 Å between them again, in a slab with about 7 Å or more of each.", "tests": "On 15 ordered grain boundaries in 11 conductors, 25 Å of each crystal in the slab changed the resistance by at most 0.5%. Relaxing a region about 10 Å thicker around each of those boundaries changed its resistance by at most 2%. As a second code, SIESTA with TBtrans repeated 200 of our smaller ordered boundaries in PBEsol, on the same structures and by the same formula. Of those, 95 had a guest, and 183 were drawn at random. It gave no result on 2 more. Our DFT code's whole resistance differed from SIESTA's by a median 1.3%, and by at most 20%.", "lab_check": "This method missed its lab check. As a share of what measured polycrystals show for each boundary crossed, which is itself uncertain by up to twofold, the median resistance of clean coincidence boundaries was about 90% in Al, 20% in Cu and 20% in Ni. Against less certain measurements it was about 50% in Au and 80% in Mo. Aluminium's coherent twin resisted 9 times as much as in its one measurement, in each of two programs. Earlier studies by this method missed too, as real boundaries in bulk metals resisted more than the calculated ones.", "doubts": ["Some of these results are doubtful; see the notes after them."], "results": {"r²SCAN": {"specific_resistance_fOhm_m2": 1.06, "conductance_per_fOhm_m2": 0.5235, "perfect_crystal's_ballistic_conductance_per_fOhm_m2": {"lower grain": 1.16, "upper grain": 1.2}, "percent_of_channels_reflected": {"lower grain": 54.8, "upper grain": 56.4}, "percent_that_must_reflect_for_want_of_a_channel_at_the_same_wavevector_of_this_cell": {"lower grain": 8.0, "upper grain": 12.0}, "program's_estimate_of_the_k_sum's_error_in_the_conductance_percent": 0.8}, "PBEsol": {"specific_resistance_fOhm_m2": 1.0, "conductance_per_fOhm_m2": 0.5491, "perfect_crystal's_ballistic_conductance_per_fOhm_m2": {"lower grain": 1.2, "upper grain": 1.24}, "percent_of_channels_reflected": {"lower grain": 54.1, "upper grain": 55.8}, "percent_that_must_reflect_for_want_of_a_channel_at_the_same_wavevector_of_this_cell": {"lower grain": 9.0, "upper grain": 12.0}, "program's_estimate_of_the_k_sum's_error_in_the_conductance_percent": 0.8}, "LAK": {"specific_resistance_fOhm_m2": 1.15, "conductance_per_fOhm_m2": 0.4924, "perfect_crystal's_ballistic_conductance_per_fOhm_m2": {"lower grain": 1.11, "upper grain": 1.16}, "percent_of_channels_reflected": {"lower grain": 55.7, "upper grain": 57.4}, "percent_that_must_reflect_for_want_of_a_channel_at_the_same_wavevector_of_this_cell": {"lower grain": 8.0, "upper grain": 12.0}, "program's_estimate_of_the_k_sum's_error_in_the_conductance_percent": 0.9}}, "range_across_methods_as_percent_of_their_mean": 13.8, "resistivity_that_one_such_boundary_across_a_line_every_10_nm_would_add_uOhm_cm": {"r²SCAN": 10.6, "PBEsol": 10.0, "LAK": 11.5}, "copper_calculated_likewise": {"boundary": "Σ5 (210)[001] symmetric tilt boundary", "specific_resistance_fOhm_m2": {"r²SCAN": 0.142, "PBEsol": 0.14, "LAK": 0.146}, "this_boundary's_over_that": {"r²SCAN": 7.5, "PBEsol": 7.1, "LAK": 7.9}}, "the_boundary": {"about": "In r²SCAN, for the clean boundary in the periodic bicrystal. A bond joins atoms within 3.8 Å. An atom is disturbed if its neighbours lie, as a root mean square, over a tenth of the shortest bond from their places in either grain.", "lattice_constants_A": [3.151, 3.151, 3.151], "energy_J_m2": 2.132, "excess_volume_A3_per_A2": 0.25, "repeat's_area_A2": 77.2, "the_boundary's_plane_is": "no mirror or glide plane", "disturbed_atoms_per_nm2": 31.1, "net_bonds_missing_per_nm2": 13.0, "shortest_distances_A": {"bicrystal": {"Mo–Mo": 2.4}, "bulk": {"Mo–Mo": 2.73}}}, "its_electrons": {"method": "r²SCAN", "percent_reflected_at_0.15_eV_below_the_Fermi_level_at_it_and_0.15_eV_above": [53, 56, 57], "least_and_most_Bader_charge_e": {"between_the_crystals": {"Mo": [-0.19, 0.13]}, "in_the_lower_crystal": {"Mo": 0.01}}}, "structure": {"repeat_in_the_plane_A": [[4.4559, 0.0, 0.0], [2.2279, 17.3293, 0.0]], "lower_crystal": {"fills_the_heights_below_A": 0.761, "vectors_A": [[-2.2279, -1.5754, 0.0], [2.2279, -1.5754, 0.0], [0.0, 1.5754, 2.2279]], "atoms_A": [["Mo", 4.456, 13.391, 8.559]]}, "atoms_between_A": [["Mo", 4.456, 8.663, 1.876], ["Mo", 2.228, 7.085, 1.881], ["Mo", 4.456, 5.516, 1.882], ["Mo", 2.228, 3.941, 1.884], ["Mo", 4.456, 2.369, 1.879], ["Mo", 2.228, 0.795, 1.88], ["Mo", 2.228, 16.548, 1.87], ["Mo", 4.456, 14.971, 1.872], ["Mo", 2.228, 13.392, 1.867], ["Mo", 4.456, 11.816, 1.871], ["Mo", 2.228, 10.235, 1.872], ["Mo", 4.456, 10.234, 4.096], ["Mo", 2.228, 8.66, 4.105], ["Mo", 4.456, 7.084, 4.117], ["Mo", 2.228, 5.515, 4.121], ["Mo", 4.456, 3.942, 4.123], ["Mo", 2.228, 2.371, 4.113], ["Mo", 4.456, 0.799, 4.11], ["Mo", 4.456, 16.551, 4.095], ["Mo", 2.228, 14.974, 4.094], ["Mo", 4.456, 13.392, 4.086], ["Mo", 2.228, 11.816, 4.09], ["Mo", 4.456, 11.817, 6.303], ["Mo", 2.228, 10.233, 6.313], ["Mo", 4.456, 8.656, 6.335], ["Mo", 2.228, 7.082, 6.354], ["Mo", 4.456, 5.513, 6.365], ["Mo", 2.228, 3.947, 6.365], ["Mo", 4.456, 2.374, 6.351], ["Mo", 2.228, 0.807, 6.34], ["Mo", 2.228, 16.555, 6.319], ["Mo", 4.456, 14.981, 6.311], ["Mo", 2.228, 13.397, 6.297], ["Mo", 4.456, 13.4, 8.498], ["Mo", 2.228, 11.82, 8.52], ["Mo", 4.456, 10.231, 8.519], ["Mo", 2.228, 14.986, 8.535], ["Mo", 4.456, 16.558, 8.534], ["Mo", 2.228, 8.651, 8.57], ["Mo", 4.456, 0.806, 8.576], ["Mo", 2.228, 2.374, 8.586], ["Mo", 4.456, 7.076, 8.596], ["Mo", 2.228, 5.511, 8.609], ["Mo", 4.456, 3.947, 8.621], ["Mo", 4.456, 11.836, 10.694], ["Mo", 2.228, 13.412, 10.713], ["Mo", 2.228, 10.238, 10.726], ["Mo", 4.456, 14.991, 10.734], ["Mo", 2.228, 16.564, 10.765], ["Mo", 4.456, 8.628, 10.778], ["Mo", 2.228, 0.801, 10.792], ["Mo", 4.456, 2.371, 10.845], ["Mo", 2.228, 7.083, 10.849], ["Mo", 2.228, 3.942, 10.857], ["Mo", 4.456, 5.5, 10.878], ["Mo", 4.456, 10.347, 12.746], ["Mo", 4.456, 13.451, 12.818], ["Mo", 4.456, 16.541, 12.885], ["Mo", 2.228, 2.289, 12.94], ["Mo", 2.228, 11.897, 13.006], ["Mo", 2.228, 5.392, 13.016], ["Mo", 2.228, 8.611, 13.034], ["Mo", 2.228, 15.004, 13.053], ["Mo", 4.456, 0.789, 13.161], ["Mo", 4.456, 7.04, 13.187], ["Mo", 4.456, 3.923, 13.36], ["Mo", 4.456, 9.161, 14.833], ["Mo", 4.456, 11.957, 14.919], ["Mo", 4.456, 14.824, 15.014], ["Mo", 2.228, 0.333, 15.155], ["Mo", 2.228, 3.062, 15.317], ["Mo", 2.228, 5.678, 15.529], ["Mo", 2.228, 8.278, 15.813], ["Mo", 2.228, 11.018, 15.934], ["Mo", 2.228, 13.794, 15.996], ["Mo", 2.228, 16.575, 16.164], ["Mo", 4.456, 1.975, 16.399], ["Mo", 4.456, 4.661, 16.65], ["Mo", 4.456, 7.291, 16.986], ["Mo", 4.456, 10.056, 17.265], ["Mo", 4.456, 12.805, 17.355], ["Mo", 4.456, 15.551, 17.485], ["Mo", 2.228, 0.95, 17.674], ["Mo", 2.228, 3.645, 17.907], ["Mo", 2.228, 6.326, 18.166], ["Mo", 2.228, 9.065, 18.406], ["Mo", 2.228, 11.824, 18.55], ["Mo", 2.228, 14.556, 18.683], ["Mo", 2.228, 17.272, 18.864], ["Mo", 4.456, 2.654, 19.083], ["Mo", 4.456, 5.336, 19.36], ["Mo", 4.456, 8.05, 19.606], ["Mo", 4.456, 10.803, 19.787], ["Mo", 4.456, 13.544, 19.943], ["Mo", 4.456, 16.263, 20.115], ["Mo", 2.228, 1.636, 20.328], ["Mo", 2.228, 4.338, 20.561], ["Mo", 2.228, 7.06, 20.786], ["Mo", 2.228, 9.806, 20.989], ["Mo", 2.228, 12.549, 21.16], ["Mo", 2.228, 15.268, 21.336], ["Mo", 4.456, 0.645, 21.536], ["Mo", 4.456, 3.343, 21.769], ["Mo", 4.456, 6.06, 21.997], ["Mo", 4.456, 8.795, 22.207], ["Mo", 4.456, 11.534, 22.389], ["Mo", 4.456, 14.258, 22.566], ["Mo", 4.456, 16.965, 22.762], ["Mo", 2.228, 2.343, 22.976], ["Mo", 2.228, 5.065, 23.199], ["Mo", 2.228, 7.795, 23.409], ["Mo", 2.228, 10.53, 23.604], ["Mo", 2.228, 13.258, 23.79], ["Mo", 2.228, 15.97, 23.985], ["Mo", 4.456, 1.347, 24.197], ["Mo", 4.456, 4.06, 24.411], ["Mo", 4.456, 6.788, 24.624], ["Mo", 4.456, 9.523, 24.821], ["Mo", 4.456, 12.252, 25.016], ["Mo", 4.456, 14.969, 25.212], ["Mo", 2.228, 0.352, 25.419], ["Mo", 2.228, 3.068, 25.627], ["Mo", 2.228, 5.787, 25.831], ["Mo", 2.228, 8.516, 26.034], ["Mo", 2.228, 11.242, 26.23], ["Mo", 2.228, 13.962, 26.429], ["Mo", 2.228, 16.681, 26.635], ["Mo", 4.456, 2.068, 26.84], ["Mo", 4.456, 4.789, 27.046], ["Mo", 4.456, 7.509, 27.238], ["Mo", 4.456, 10.229, 27.438], ["Mo", 4.456, 12.951, 27.64], ["Mo", 4.456, 15.669, 27.845]], "upper_crystal": {"fills_the_heights_above_A": 27.95, "vectors_A": [[4.4559, 0.0, 0.0], [2.2279, 17.3293, 0.0], [0.0, 2.7211, 0.2025]], "atoms_A": [["Mo", 0.0, 3.358, 21.773]]}}, "notes_on_the_results": {"doubts": ["In the transmission's longer slab r²SCAN leaves a force of 0.13 eV/Å on a relaxed atom."]}, "run_times": ["r²SCAN relaxation between two leads, in our DFT code (201 atoms): 1,742 s on 32 vCPUs (Intel Xeon).", "r²SCAN transmission in our DFT code (284 atoms): 389 s on one H100.", "PBEsol transmission in our DFT code (284 atoms): 529 s on one H100.", "LAK transmission in our DFT code, in which at least one calculation stopped for want of memory: 835 s on 32 vCPUs (AMD EPYC 9755).", "LAK transmission in our DFT code (284 atoms): 560 s on one H100."]}